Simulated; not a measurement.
{"formula": "DyReB4", "space_group": "Pbam", "property": "optical response and colour of a metal", "method": {"name": "r²SCAN", "program": "our DFT code", "known_error": "In our tests on 21 metals, its reflectance near 633 nm missed the measured one by 4 percentage points in the median, but by 19 to 28 in copper, TiN and AuAl₂, and in an earlier test by 38 in VN."}, "notes": ["The spectrum is that of independent particles, without local fields or spin–orbit coupling. The free electrons' damping isn't calculated, but taken as 0.1 eV. The transitions between bands are smeared by 0.1 eV, and their lifetimes, which would smooth peaks and dips, are left out.", "A reflectance is a flat surface's at normal incidence, and the colour is that of its mirror reflection in daylight. They and ε are means over polarisations. The film is free-standing and has that mean ε, and the sunlight is AM1.5G. The sphere is far smaller than the wavelength, and a value for a range is a mean over photon energy.", "The 4f electrons of Dy are held in the core, so every transition from or to them is missing.", "The lowest plasmon is taken as the first energy at which ε₁ rises through zero with an ε₂ under 2, or under 5 if that zero is sharp. The strongest peak of energy loss can lie far higher. Over 8 eV ε₁ often grazes zero, so the plasmon can be many eV wide, and another zero could have counted. Its energy hasn't been tested against measurement.", "The remaining notes are on the crystal's structure and ground state.", "Dy is calculated as trivalent, with its 4f electrons held in the core, so their moment and levels are left out. Its PAW file is pslibrary's, regenerated with an added f projector that was set by agreement with VASP.", "The ground state's values with spin–orbit coupling are our DFT code's without it, plus the changes that VASP finds in r²SCAN, since our DFT code can't add it with our PAW files that hold 4f electrons in the core."], "structure": {"cell": {"a": 5.957, "b": 11.523, "c": 3.606}, "sites": [["Dy", "4g", 0.1261, 0.1502, 0], ["Re", "4g", 0.1324, 0.4131, 0], ["B", "4h", 0.0231, 0.6919, 0.5], ["B", "4h", 0.1138, 0.5473, 0.5], ["B", "4h", 0.137, 0.9686, 0.5], ["B", "4h", 0.2132, 0.8154, 0.5]], "relaxed_in": "r²SCAN", "starting_structure": "a calculated one from the Materials Project"}, "values": {"unscreened_plasma_energy_of_free_electrons_eV": 2.57, "least_unscreened_plasma_energy_over_polarisations_eV": 2.04, "polarisation_of_plasmon_and_onset": "along a", "lowest_plasmon_eV": 21.77, "interband_onset_eV": null, "reflectance_percent": {"450 nm": 42, "550 nm": 44, "633 nm": 44, "650 nm": 45}, "permittivity_at_633_nm": {"ε1": 8.0, "ε2": 16}, "interband_ε2": {"0.5 eV": 56, "0.75 eV": 21, "1 eV": 11, "1.25 eV": 16, "1.5 eV": 17, "2 eV": 15, "3 eV": 13, "5 eV": 11}, "colour_CIELAB": {"L*": 72, "a*": -1, "b*": 2, "C*": 2}, "sunlight_absorbed_by_an_opaque_piece_percent": 53, "daylight_through_a_10_nm_film_percent": 28, "width_of_hyperbolic_range_eV": 0.0, "absorption_of_a_small_sphere_in_water_um2_per_um3": {"400 to 700 nm": 12, "700 to 1350 nm": 5.0}, "mean_interband_ε2_from_800_to_2500_nm": 21}, "ground_state": {"method": "r²SCAN", "program": "our DFT code", "energy_above_hull_meV_per_atom": 0, "magnetic_order_without_4f_moments": "none"}, "notes_on_the_results": {"notes": ["The free electrons' plasma energy is 2.57 eV (2.9 along a, 2.0 along b and 2.7 along c). The plasmon is given for light polarised along a, where the crystal conducts best. That polarisation's ε₁ first rises through zero at 0.97 eV, but with an ε₂ of 12 that is too damped to count as a plasmon. The lowest zero that is sharp, or has little loss, is the plasmon at 21.77 eV.", "Up to 8 eV, the mean ε₂ of the transitions between bands has a local peak of 21 at 1.7 eV. For light polarised along a, the ε₂ of the transitions between bands is already over 1 at 0.3 eV, the lowest energy that is looked at, so no onset is given. A clear window, in which it stays under 1 just above the plasmon, is looked for only where the plasmon lies under 5 eV.", "At 633 nm, depending on the polarisation, it reflects 43% along a, 43% along b and 47% along c, a contrast of 5 points by the unrounded values.", "The absorption of a small sphere of it in water has no strong, clear peak between 0.5 and 5 eV, but rises to 36 μm² per μm³ by 5 eV. The sphere's plasmon needs ε₁ near −3.5 and a small ε₂.", "From 6.31 eV to 8 eV, the highest that is looked at, ε₁ is negative for one polarisation and positive for another, and that is the widest of several such stretches. But to count as hyperbolic it has to be larger in size than ε₂ in both, and no such range is 0.05 eV wide. Within that stretch it comes nearest at 7.60 eV, where ε is 2.2 + 7.7i along a, 1.1 + 8.1i along b and −2.2 + 8.3i along c."]}, "run_times": {"this_property": ["Our DFT code, r²SCAN single point with independent-particle optics (24 atoms, 252 k-points, 123 empty bands): 19 min on 16 vCPUs (AMD EPYC)."]}}